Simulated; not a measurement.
{"formula": "Cd3ZnSe4", "space_group": "P-43m", "property": "point defect", "of": {"defect": "Se vacancy"}, "method": {"name": "DD-RSH-CAM supercell at one k-point, with the atoms held where r²SCAN+rVV10 left them after a search in PBEsol, and corrected for its size", "program": "VASP 6.6.1, with our DFT code for the band gap and the permittivities, and pydefect 0.10.1 for the correction", "known_error": "Seven anion vacancies' levels were 0.2 eV from measured ones on average."}, "notes": ["Charges from +2 to −2 were calculated, in a supercell of 48 atoms whose images lie 10.4 Å apart. There, at one mean-value k-point, away from Γ, VASP relaxed 14 defect structures with PBEsol, and then, with r²SCAN+rVV10, the best at each charge that the defect held. A relaxation stops, often at its first step in the second functional, once it is predicted to gain under 4 meV more in the first or 8 meV in the second, and that gain is counted. One that runs out of steps may have up to 50 meV left. The size correction (after Kumagai and Oba) uses a static permittivity of 9.8.", "The remaining notes are on the crystal's structure and ground state.", "The gap in r²SCAN+rVV10 is typically 20 to 30% too narrow, by our tests."], "structure": {"cell": {"a": 5.984}, "sites": [["Cd", "3c", 0, 0.5, 0.5], ["Zn", "1a", 0, 0, 0], ["Se", "4e", 0.2376, 0.2376, 0.2376]], "relaxed_in": "r²SCAN+rVV10", "starting_structure": "a calculated one from the Materials Project"}, "values": {"host_band_gap_eV": 2.21, "stable_charges": [2, 0], "transition_levels": [{"charges": "+2/0", "above_valence_band_eV": 1.35, "below_conduction_band_eV": 0.87}]}, "ground_state": {"method": "r²SCAN+rVV10", "program": "our DFT code", "energy_above_hull_meV_per_atom": 9, "magnetic_order": "none"}, "notes_on_the_results": {"notes": ["VASP then ran DD-RSH-CAM on five of the defect's structures and on the perfect cell, with the atoms held. Those are the states that were stable in r²SCAN or might become so, and the hybrid hasn't tested any other charge. The valence-band top is the perfect cell's highest level, moved by r²SCAN's step from its k-point to the true top, and the gap of 2.2 eV is DD-RSH-CAM's by our DFT code. DD-RSH-CAM's share of exact exchange falls from 100% at short range to 15% at long range, which is the inverse of the crystal's electronic permittivity, and is half way between at 0.4 Å.", "As the Fermi level rises through the gap, the defect's charge goes from +2 to 0. (+2/0) lies 1.35 eV above the valence-band top and 0.87 eV below the conduction-band bottom. It takes more than one electron at once (negative U), and there the charge +1 lies 0.50 eV higher. No negative state was found to be stable in the gap.", "Counting from the valence-band top, the study from r²SCAN+rVV10's energies, in HSE06's gap of 1.7 eV, has (+2/0) at 0.83 eV. That puts (+2/0) 0.87 eV below HSE06's conduction-band bottom.", "At a charge of +2, its nearest Zn (at first 2.46 Å away) moves about 0.65 Å outwards, and its 3 nearest Cd (at first 2.64 Å away) move about 0.6 Å outwards. At a charge of 0, its nearest Zn (at first 2.46 Å away) moves about 0.65 Å outwards, and its 3 nearest Cd (at first 2.64 Å away) move about 0.6 Å inwards."]}, "run_times": {"this_property": ["Our DFT code, r²SCAN DFPT permittivity and Born charges with their ground state (8 atoms, 108 k-points, 500-point k-mesh for the density and further k-points of its own for the field's response): 2.0 min on 4 vCPUs (Intel Xeon Platinum 8488C).", "Our DFT code, RPA@r²SCAN dielectric matrix at one q-point with its ground state (8 atoms, 4 k-points, 894 empty bands, 150 eV screening cutoff): 12 s on 16 vCPUs (Intel Xeon).", "Our DFT code, DD-RSH-CAM single point (8 atoms, 5×5×5 k-mesh): 24 s on 16 vCPUs (AMD EPYC).", "Our DFT code, r²SCAN single point, 2 runs (8 atoms): 8 s (54 k-points) and 8 s (256 k-points) on 4 vCPUs (AMD EPYC).", "Our DFT code, r²SCAN single point with band energies, 3 runs (8 atoms): from 5 s (5×5×5 k-mesh, bands at 4 k-points) to 9 s (54 k-points, bands at 19 k-points) on 4 vCPUs (AMD EPYC), summing to 21 s.", "Our DFT code, HSE06 single point (8 atoms, 5×5×5 k-mesh): 32 s on 16 vCPUs (AMD EPYC).", "Our DFT code, r²SCAN DFPT Γ-point phonons, permittivity and Born charges with their ground state (8 atoms, 108 k-points, 500-point k-mesh for the density and further k-points of its own for the field's response): 44 s on 16 vCPUs (AMD EPYC).", "pydefect, finite-size charge corrections, 19 runs: 2 to 3 s each on 4 vCPUs (AMD EPYC), summing to 48 s.", "Its runs, timed or not, include those on the perfect crystal, and the semilocal search for the defect's structures."]}}